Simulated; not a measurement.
{"property": "adsorption energy", "adsorbate": "GeH4", "adsorbate_name": "germane", "adsorbate_formula": "H4Ge", "surface": "bare β-Ga₂O₃(010)", "series": ["Adsorption of the hydrides of Ge, As, Se and Br on bare β-Ga₂O₃(010), changing the element", "Adsorption of the compounds MH4 on bare β-Ga₂O₃(010), changing the central atom M", "Adsorption of GeH4 on bare oxides, changing the oxide", "Adsorption of GeH4 on β-Ga₂O₃(010), changing how the surface is ended"], "definition": "The energy of the slab with one adsorbate, less those of the relaxed clean slab and the free adsorbate, so that a negative one means binding. It has no zero-point, thermal or spin–orbit term.", "method": "Plane-wave PAW DFT, with a dipole correction and Gaussian smearing of 0.01 eV, extrapolated to none. r²SCAN+rVV10 relaxed the slabs at a cutoff of 570 eV with the Γ point. rev-vdW-DF2, RPBE-D3, HSE06-D3 and ωB97M-V are self-consistent single points on those structures, at 510 eV (570 for ωB97M-V). D3 is the dftd3 library's, with zero damping for RPBE and Becke–Johnson damping for HSE06. The free adsorbate is in a box, at Γ. The DFT code's cutoffs are the middle of a smooth edge, and its single points have its search for lower electronic states. The slab's runs have no spin, and that with the adsorbate was tested for a magnetic state.", "slab": "The slab was cut from the bulk crystal, with 6 planes, of which the lowest 2 are held. Its back is bare and relaxed. Its cell has 48 Ga and 72 O, and one adsorbate on one side, which is 0.73 per nm².", "search": "The learned potential PET-MAD with D3 proposed poses from 80 starts and 48 further moves, and a second search proposed other sites for a product. DFT took a few steps in 12 trials, and went on to relax 5. The search was for the whole molecule, and didn't look for its reactions, whose products may lie much lower. Starts were put in contact, so a barrier may lie between the gas and a structure here.", "known_errors": "Against 25 measured energies of small molecules on bare MgO, TiO₂ and ZnO, r²SCAN+rVV10 passed our check. It missed them by 0.12 eV on average (20% of their mean), always binding too strongly, and changes between like cases by 0.08 eV (23%). The other methods' errors in the energies were 9% in rev-vdW-DF2, 17% in RPBE-D3, 24% in HSE06-D3 and 19% in ωB97M-V. None of those adsorbates had Ge, so this case counts as unchecked. In 76 adsorptions of molecules on silicon and, less often, its oxide and nitride, mostly weak ones, the mean differences from our values corrected to CCSD(T) were 8% (0.05 eV) for r²SCAN+rVV10, 10% for rev-vdW-DF2, 12% for ωB97M-V, 15% for RPBE-D3 and 17% for HSE06-D3. In 70 random cases, two searches that were at least as thorough as this one differed by over 0.05 eV in five (by up to 1.2 eV, or about 50%), and in a sixth only one of them found a minimum with the molecule whole. So a lower structure is missed in a few per cent or more. In 25 cases, 1.3 to 2 times the area moved the energy by 0.02 eV on average (1%), and 0.19 at most. In 27 cases on nine crystalline faces, a slab half as thick again moved it by 0.01 eV on average (1%) and 0.08 at most, but on rutile TiO₂(110) the thickness moved it by up to 0.3 eV (12%).", "notes": ["The energies here count from a higher, metastable form."], "adsorption_energy_eV": {"r²SCAN+rVV10": -0.73, "rev-vdW-DF2": -0.57, "RPBE-D3": -0.48, "HSE06-D3": -0.72, "ωB97M-V": -0.65}, "agreement": "The 5 functionals agree on the sign. They span 0.25 eV, or 34% of r²SCAN+rVV10's value.", "lower_product_from_another_start": {"about": "So in r²SCAN+rVV10 the whole adsorbate is at best metastable. The barrier to this wasn't calculated and may be high, and other products may lie lower.", "binding": "It is split into GeH3 (bonded to the surface's O) and H (bonded to the surface's Ga). Within the adsorbate 1 Ge–H bond opened.", "energy_from_the_same_zero_eV": {"r²SCAN+rVV10": -1.77, "rev-vdW-DF2": -1.53, "RPBE-D3": -1.35, "HSE06-D3": -1.79, "ωB97M-V": -1.83}}, "log10_of_the_desorption_rate_per_s": {"about": "Only an estimate, which takes the binding energy for the barrier. Its prefactor of 1e15 per second is assumed, and could be off by two or three powers of ten. Each 0.1 eV of error in the energy is about another, and r²SCAN+rVV10 mostly binds too strongly, so the true rate is probably higher, and may lie outside the range. A reaction may come first.", "150 °C": {"r²SCAN+rVV10": 6, "range_over_the_functionals": [6, 9]}, "300 °C": {"r²SCAN+rVV10": 9, "range_over_the_functionals": [9, 11]}}, "in_r²SCAN+rVV10": {"geometry": {"about": "A bond here is a distance within 0.4 Å of the sum of two covalent radii, or 0.3 Å with H, and a partial one within about 0.7 Å.", "binding": "Its H is near enough to the surface's Ga for a long or partial bond.", "bonds_to_the_surface": {"adsorbate H (which had bonds to 1 Ge) to surface Ga (which had bonds to 3 O)": {"ang": [2.0], "bond_index_ICOBI": [0.16]}}, "height_of_its_lowest_Ge_over_the_outermost_O_ang": 2.21, "its_most_changed_bonds_free_and_adsorbed_ang": {"Ge–H": [[1.519, 1.55], [1.519, 1.55], [1.52, 1.513], [1.519, 1.513]]}, "largest_move_in_the_slab_but_for_H_ang": {"Ga": 0.14}, "shortest_distance_to_its_periodic_images_ang": 9.11}, "parts_of_the_energy_eV": {"straining_the_slab": 0.08, "straining_the_adsorbate": 0.04, "joining_the_two_in_those_shapes": -0.85}, "rVV10's_term_within_the_whole_eV": -0.21, "bader_charges_e": {"net_on_the_adsorbate's_atoms": 0.13, "at_its_closest_bonds_before_and_after": {"adsorbate H (which had bonds to 1 Ge)": [-0.33, -0.36], "surface Ga (which had bonds to 3 O)": [1.85, 1.84]}}, "dipole_of_the_free_adsorbate_debye": 0.0, "shift_of_the_vacuum_level_on_adsorption_eV": -0.65, "vibrations": {"about": "Harmonic and unscaled. The slab is fixed. Modes against the surface are rough, and those under 100 cm⁻¹ aren't listed.", "free_per_cm": [2177, 2176, 2176, 2163, 942, 941, 822, 820, 820], "adsorbed_per_cm": [2221, 2196, 2014, 2006, 976, 918, 870, 793, 759, 378, 346, 248], "change_of_zero_point_energy_on_adsorption_eV": 0.05}, "other_relaxed_structures": [{"binding": "Its H is near enough to the surface's Ga for a long or partial bond.", "closest_bonds": ["adsorbate H (which had bonds to 1 Ge) to surface Ga (which had bonds to 3 O), 1.86 Å"], "energy_from_the_same_zero_eV": -0.62}], "structure": {"about": "In Å, from the slab's nearest atom, with z along the outward normal.", "cell_ang": [[11.595, 0.0, 0.0], [-2.913, 11.854, 0.0], [0.0, 0.0, 25.0]], "adsorbate": ["Ge 1.47 1.36 2.47", "H 2.71 1.45 1.56", "H 0.23 1.25 1.55", "H 1.31 2.64 3.27", "H 1.61 0.09 3.29"], "nearest_atoms_of_the_slab": ["Ga 0.00 0.00 0.00", "Ga 2.95 2.69 0.00", "O -1.22 3.26 0.29", "O 4.17 -0.57 0.29", "O 0.14 1.29 -1.30", "O 1.43 3.64 0.24", "O 2.81 1.40 -1.30", "O 1.52 -0.95 0.25", "O -1.60 -0.60 0.28", "O 4.55 3.29 0.28", "Ga -0.09 3.22 -1.20", "Ga 3.04 -0.53 -1.20", "Ga -2.84 2.81 -0.10", "Ga 5.79 -0.12 -0.10"]}}, "orbital_levels_from_the_vacuum_eV": {"about": "A thin slab's edges differ from a thick crystal's, and may be those of either face. An empty level within 1.2 eV of the vacuum is left out.", "r²SCAN+rVV10": {"clean_slab_over_the_whole_zone": {"highest_filled": -6.41, "lowest_empty": -4.49}, "free_adsorbate": {"highest_filled": -8.66}, "with_the_adsorbate_on_the_mesh": {"highest_filled": -5.76, "lowest_empty": -3.82, "shares_of_those_on_the_adsorbate": [0.0, 0.02]}}, "HSE06": {"clean_slab_over_the_whole_zone": {"highest_filled": -7.19, "lowest_empty": -4.08}, "free_adsorbate": {"highest_filled": -9.25}, "with_the_adsorbate_on_the_mesh": {"highest_filled": -6.54, "lowest_empty": -3.42, "shares_of_those_on_the_adsorbate": [0.0, 0.03]}}}, "runs_below": "They are those on the slab with its adsorbate, and any that ran out of memory. The references' had like inputs, and are left out with their warnings. The first steps were stopped after six on purpose, which the DFT code can call a failure.", "run_times": ["search for poses with the learned potential PET-MAD-S 1.6.0 and D3 (125 atoms): 1,403 s on 16 vCPUs (AMD EPYC).", "r²SCAN+rVV10 first steps from several poses in the DFT code, 4 runs (125 atoms): 138 to 588 s each on 8 vCPUs (AMD EPYC, Intel Xeon).", "r²SCAN+rVV10 relaxation, 4 runs (125 atoms): 66 to 178 s each on 8 vCPUs (AMD EPYC, Intel Xeon).", "relaxations with a learned potential, and not DFT (125 atoms): 20 s on one shared H100.", "r²SCAN+rVV10 forces at displaced structures, for vibrations, in the DFT code (125 atoms): 1,915 s on 8 vCPUs (Intel Xeon).", "r²SCAN+rVV10 single point, 3 runs (125 atoms): 86 to 448 s each on 8 vCPUs (AMD EPYC, Intel Xeon).", "rev-vdW-DF2 and RPBE single points, 2 runs (125 atoms): 48 to 57 s each on 8 vCPUs (AMD EPYC).", "HSE06 single point, 2 runs (125 atoms): 330 to 393 s each on 8 vCPUs (AMD EPYC, Intel Xeon).", "ωB97M-V single point, 2 runs (125 atoms): 1,915 to 2,431 s each on 8 vCPUs (AMD EPYC, Intel Xeon)."]}